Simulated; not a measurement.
{"formula": "Cd12Ge17B8O58", "space_group": "P-4", "property": "a calculation that gave no result", "of": "relaxed structure and ground state", "method": {"name": "r²SCAN", "program": "ABINIT 10.8.3", "in_general": "The crystal is relaxed with density functional theory in ABINIT, a plane-wave PAW code, using r²SCAN, a meta-GGA functional, with spin. DFT starts from a learned potential's guess (PET-MAD or PET-OMat) where that lies near the starting structure, and from the starting structure too where the guess goes far. A few collinear magnetic orders are tried wherever a moment survives, and the relaxation keeps the starting symmetry unless such an order lowers it. All this is at 0 K, for perfectly ordered crystals, without zero-point energy, spin–orbit coupling, a Hubbard U or long-range dispersion forces. ABINIT's PAW files are the JTH set, which was made with PBE."}, "notes": ["Its times may leave out other runs that it had begun."], "structure": {"relaxed_in": null, "starting_structure": "a measured one from the Crystallography Open Database", "before_relaxation": {"space_group": "P-4", "cell": {"a": 14.928, "c": 4.697}, "sites": [["Cd", "4h", 0.0108, 0.3253, 0.4838], ["Cd", "4h", 0.1064, 0.8537, 0.4898], ["Cd", "4h", 0.2461, 0.6383, 0.4972], ["Ge", "1a", 0, 0, 0], ["Ge", "4h", 0.1045, 0.5136, 0.9999], ["Ge", "4h", 0.192, 0.2827, 0.0009], ["Ge", "4h", 0.2168, 0.4223, 0.4981], ["Ge", "4h", 0.3553, 0.4624, 0.9927], ["B", "4h", 0.0276, 0.1849, 0.9626], ["B", "4h", 0.118, 0.7074, 0.9736], ["O", "2g", 0, 0.5, 0.1767], ["O", "4h", 0.0213, 0.0948, 0.7983], ["O", "4h", 0.0342, 0.1784, 0.2575], ["O", "4h", 0.0495, 0.7655, 0.8474], ["O", "4h", 0.1024, 0.6172, 0.8295], ["O", "4h", 0.1074, 0.2267, 0.8151], ["O", "4h", 0.1132, 0.4326, 0.7297], ["O", "4h", 0.1213, 0.706, 0.2741], ["O", "4h", 0.1432, 0.3491, 0.2665], ["O", "4h", 0.1862, 0.5193, 0.2697], ["O", "4h", 0.2052, 0.7373, 0.8346], ["O", "4h", 0.257, 0.3288, 0.7271], ["O", "4h", 0.2814, 0.5031, 0.7265], ["O", "4h", 0.3128, 0.394, 0.2634], ["O", "4h", 0.3988, 0.5584, 0.1622]]}}, "notes_on_the_results": {"notes": ["Our own script stopped ABINIT's run of band energies, because its log had been silent for 30 minutes. But ABINIT logs only the first k-point of such a run, so it was probably still working. That is listed as an error, though the stop was ours."]}, "run_times": {"this_calculation": ["The learned potential PET-MAD, first guess at the structure, which DFT may not use (95 atoms): 30 s on 4 vCPUs (Intel Xeon).", "ABINIT, r²SCAN single point (95 atoms, 4 k-points, spin-polarised, light settings): 34 min on 32 vCPUs (Intel Xeon).", "ABINIT, r²SCAN single point (95 atoms, 20 k-points): 63 min on 16 vCPUs (AMD EPYC).", "The learned potential PET-OMat, finite-difference Hessian to precondition DFT's relaxation (95 atoms): 33 s on 4 vCPUs (Intel Xeon).", "ABINIT, r²SCAN relaxation (95 atoms, 4 k-points, 2 steps): 48 min on 16 vCPUs (AMD EPYC).", "ABINIT, r²SCAN single point with band energies, unfinished, 2 runs (95 atoms): 61 min (12 k-points) and 70 min (20 k-points) on 32 vCPUs (AMD EPYC).", "Together these used 118 vCPU-hours."]}}